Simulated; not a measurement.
{"formula": "Rh5Pt3", "space_group": "Cmmm", "property": "optical response and colour of a metal", "method": {"name": "r²SCAN", "program": "dft", "known_error": "In our tests on 21 metals, its reflectance near 633 nm missed the measured one by 4 percentage points in the median, but by 19 to 28 in copper, TiN and AuAl₂, and in an earlier test by 38 in VN."}, "notes": ["The spectrum is that of independent particles, without local fields or spin–orbit coupling. The free electrons' damping isn't calculated, but taken as 0.1 eV. The transitions between bands are smeared by 0.1 eV, and their lifetimes, which would smooth peaks and dips, are left out.", "A reflectance is a flat surface's at normal incidence, and the colour is that of its mirror reflection in daylight. They and ε are means over polarisations. The film is free-standing and has that mean ε, and the sunlight is AM1.5G. The sphere is far smaller than the wavelength, and a value for a range is a mean over photon energy.", "The lowest plasmon is taken as the first energy at which ε₁ rises through zero with an ε₂ under 2, or under 5 if that zero is sharp."], "structure": {"cell": {"a": 7.709, "b": 7.705, "c": 3.852}, "sites": [["Rh", "2a", 0, 0, 0], ["Rh", "4e", 0.25, 0.25, 0], ["Rh", "4j", 0, 0.248, 0.5], ["Pt", "2b", 0.5, 0, 0], ["Pt", "4h", 0.2468, 0, 0.5]], "relaxed_in": "r²SCAN", "starting_structure": "a calculated one from the Alexandria database"}, "values": {"unscreened_plasma_energy_of_free_electrons_eV": 7.88, "least_unscreened_plasma_energy_over_polarisations_eV": 7.48, "polarisation_of_plasmon_and_onset": "none, as they are those of the mean ε", "lowest_plasmon_eV": null, "interband_onset_eV": null, "reflectance_percent": {"450 nm": 77, "550 nm": 80, "633 nm": 81, "650 nm": 81}, "permittivity_at_633_nm": {"ε1": -31, "ε2": 28}, "interband_ε2": {"0.5 eV": 115, "0.75 eV": 71, "1 eV": 56, "1.25 eV": 47, "1.5 eV": 40, "2 eV": 27, "3 eV": 14, "5 eV": 3.9}, "plasmonic_quality_−ε1/ε2_at_633_nm": 1.1, "colour_CIELAB": {"L*": 92, "a*": 0, "b*": 3, "C*": 3}, "sunlight_absorbed_by_an_opaque_piece_percent": 17, "daylight_through_a_10_nm_film_percent": 12, "width_of_hyperbolic_range_eV": 0.0, "absorption_of_a_small_sphere_in_water_um2_per_um3": {"400 to 700 nm": 7.3, "700 to 1350 nm": 1.5}, "mean_interband_ε2_from_800_to_2500_nm": 60}, "ground_state": {"method": "r²SCAN", "program": "dft", "energy_above_hull_meV_per_atom": 7, "magnetic_order": "none"}, "notes_on_the_results": {"notes": ["The free electrons' plasma energy is 7.88 eV (8.0 along a, 8.1 along b and 7.5 along c). The mean ε₁ first rises through zero at 8.39 eV, but with an ε₂ of 2.1 that is too damped to count as a plasmon. With such a loss a zero counts only if its width is under a fifth of its energy, and this one's width is 3.42 eV. The mean ε has no plasmon up to 24 eV.", "The mean ε₂ of the transitions between bands is already over 1 at 0.3 eV, the lowest energy that is looked at, so no onset is given.", "The absorption of a small sphere of it in water has no strong, clear peak between 0.5 and 5 eV, but rises to 111 μm² per μm³ by 5 eV. The sphere's plasmon needs ε₁ near −3.5 and a small ε₂."]}, "run_times": {"this_property": ["r²SCAN single point with independent-particle optics (8 atoms, 512 k-points, 148 bands, k·p interpolation between the k-points): 5.5 min on 4 vCPUs (Intel Xeon)."]}}